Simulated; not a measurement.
{"title": "Dissociative adsorption, on bare monoclinic WO₃(001): Hf(NMe₂)₄ dissociates at its bond to NMe₂", "sort": "dissociative adsorption", "process": "Steps of this sort occur in chemical vapour and atomic layer deposition. These molecules and this surface are one of many combinations that were calculated for comparison, and need not be a working process.", "equation": "Hf(NMe₂)₄ → Hf(NMe₂)₃* + NMe₂*", "notation": "A star marks what is bound to the surface. NMe₂ is dimethylamido.", "surface": "bare monoclinic WO₃(001)", "molecules": ["Hf(NMe₂)₄, tetrakis(dimethylamido)hafnium (TDMAH)"], "series": [{"series": "on several surfaces: Hf(NMe₂)₄ dissociates at its bond to NMe₂", "what_changes": "the surface", "here": "bare monoclinic WO₃(001)"}, {"series": "on bare monoclinic WO₃(001): M(NMe₂)₄ dissociates at its bond to NMe₂", "what_changes": "the central atom M", "here": "Hf"}, {"series": "on bare monoclinic WO₃(001): HfL₄ dissociates at its bond to L", "what_changes": "the ligand L", "here": "NMe₂"}], "method": {"slab": "The slab was cut from the bulk crystal, with 4 layers of octahedra, of which the lowest 2 are held. Half of the outer W keep their upright O. Its back is bare and relaxed. The cell has r²SCAN+rVV10's own lattice constants. The crystal's relaxed lattice is up to 2.5% from the measured one (Acta Cryst. B 25, 1420), and the slab's W planes lie 3 to 4% further apart than in that relaxed crystal. For this record DFT relaxed all but the 64 held atoms of the slab's 128 (W₃₂O₉₆), in a periodic cell of 10.42 by 10.42 Å at 90° (1.08 nm²) that is 35 Å high.", "dft": "Plane-wave PAW DFT in our DFT code, with a cutoff of 540 eV (around which the plane waves fade out), a 2×2 mesh of k-points shifted from Γ by 0.5 and 0.5 of a step, Gaussian smearing of 0.01 eV and a dipole correction. Each gas is one molecule in a box, at the same cutoff. Structures were converged on r²SCAN+rVV10's own forces, to 0.03 eV/Å unless a doubt says otherwise, by our optimiser, in which a learned potential only chooses the next point. Each energy is then a single point with a search for lower electronic states, magnetic ones included. The values in HSE06-D3(BJ), rev-vdW-DF2 and RPBE are such single points on r²SCAN+rVV10's structures, and not those methods' own minima or saddles. RPBE has no dispersion term, so can put a state that dispersion binds, as it does a large adsorbed molecule, far too high.", "search": "Paths were searched with the potential PET-MAD (PET-MAD-S 1.6, learned from r²SCAN without spin), with D3(BJ) added. From 10 choices of reacting atoms it relaxed 224 poses with the bonds half made, tried to climb from 38 of them to saddles, and drove the bonds from 20 other starts, and found 14 paths, repeats included. The choices were of these sorts: with the molecule's Hf brought to an O atom bonded to one W, and its N to a W atom bonded to five O; with the molecule's Hf brought to an O atom bonded to two W, and its N to a W atom bonded to five O, across the bond between those; with the molecule's Hf brought to an O atom bonded to two W, and its N to a W atom bonded to five O. A second learned potential made 180 further searches for saddles and relaxed 200 poses of the adsorbed gas. 3 of the lowest paths were then tried in DFT. A path, or another reaction altogether, may exist.", "warnings": "The optimiser's points go through the program's interface for dynamics, which can warn of a trajectory's energy whenever the search jumps to an unrelated structure. A real change of electronic state at a given structure shows against its single point, and is then listed as a doubt."}, "known_errors": ["This sort of step missed our check against measurements. Against 2 measured activation energies of water's and methanol's sticking on Si(001), with zero-point terms added, r²SCAN+rVV10 was off by 0.45 eV on average (123% of their mean size), and too low in each. On the same structures the error was 0.27 eV (74%) in HSE06-D3(BJ), 0.33 eV (92%) in rev-vdW-DF2, 0.15 eV (40%) in RPBE. An apparent activation energy of sticking is only a rough measure of the saddle's energy from the gas. No precursor was checked.", "In 97 random steps of this kind, searched with one potential, a second search with twice the tries found a path more than 0.1 eV lower, or one with no barrier, in 16, where barriers averaged 0.9 eV. Three slower ones hadn't ended, and neither search can find a mechanism that wasn't among its routes.", "On our structures, mostly of non-metals, VASP's single points repeated 133 of r²SCAN+rVV10's barriers to 0.008 eV on average (1% of their mean size), and 159 reaction energies to 0.012 eV (1%). A finer k-mesh moved such values by under 0.01 eV on average (under 1%), and by 0.17 eV at most.", "Energies are electronic ones, extrapolated to no smearing, with no zero-point, thermal or entropy terms and no spin–orbit coupling. They hold for this slab and coverage, and the slab's size wasn't varied for this case."], "doubts": ["Some of these results are doubtful; see the notes after them."], "reacting_bonds": {"where_the_product's_search_began": "with the molecule's Hf brought to an O atom bonded to one W, and its N to a W atom bonded to five O", "bonds_to_form": ["Hf129–O127", "N131–W110"], "bonds_to_break": ["Hf129–N131"]}, "outcome": "No path for this step was found, so the barrier is unknown. One search ended thus: “The search hadn't ended after 540 DFT calculations.” The surface after the step is the product that the potential put first, relaxed by DFT. The lowest product found is another.", "values": [{"quantity": "barrier", "definition": "No path was found.", "eV": null}, {"quantity": "adsorption energy, with the surface already a radical", "definition": "The energy of the adsorbed complex less that of the reactants apart. In that state the surface already has unpaired spins, so the gas isn't merely adsorbed. Only places near the reacting sites were searched.", "eV": {"r²SCAN+rVV10": -2.4, "HSE06-D3(BJ)": -1.24, "rev-vdW-DF2": -1.76, "RPBE": 2.0}, "agreement": "The slab's 3 methods with dispersion agree on the sign, and span 1.16 eV, or 48% of r²SCAN+rVV10's value. RPBE, without dispersion, has the opposite sign to r²SCAN+rVV10."}, {"quantity": "reaction energy", "definition": "The energy of the surface after the step less that of the reactants apart. It's negative where the step releases energy.", "eV": null, "withheld_because": ["The relaxation of the surface after the step ran out of steps, with a largest force of 0.15 eV/Å."]}, {"quantity": "reaction energy to the lowest product found", "definition": "The same equation's energy, to the lowest product of a separate search over sites and conformers, which a learned potential proposed and DFT relaxed. No path to that product was calculated. This case's series take this value. Its route or site, before it relaxed: with the molecule's Hf brought to an O atom bonded to one W, and its N to a W atom bonded to five O. In it W110 is bonded to O94, O114, O103, O111, N131 and O119; O127 is bonded to W115 and Hf129; Hf129 is bonded to N158, O127, O125, N140, O113 and N149; N131 is bonded to C130, C132 and W110.", "eV": {"r²SCAN+rVV10": -3.57, "HSE06-D3(BJ)": -2.34, "rev-vdW-DF2": -2.65, "RPBE": 2.14}, "agreement": "The slab's 3 methods with dispersion agree on the sign, and span 1.23 eV, or 34% of r²SCAN+rVV10's value. RPBE, without dispersion, has the opposite sign to r²SCAN+rVV10."}], "notes": ["HSE06-D3(BJ)'s values are less sure, since the program warned of the surface before the step, the adsorbed complex and the surface after the step (dispersion reference change, gap may close)."], "states": {"about": "All of these are r²SCAN+rVV10's, unless a key names another method. An atom's number is its place in the cell, and a bonded neighbour is any atom within about 1.3 times the sum of the covalent radii, which at a saddle can be a mere contact. Energies count from the surface before the step, with any arriving gas far away. Atoms' moments are Hirshfeld's. A slab's gap and edges are those of the whole thin slab at its k-points, surface states and underside included, so they aren't the material's own. Those points omit Γ, so they can overstate even the slab's gap, and serve only to compare states. Where a molecule has no bound empty level, its LUMO is a state of its box. The dipole is the whole cell's, and is positive where its positive end is on top.", "in_order": [{"state": "the surface before the step", "is": "a minimum", "bonded_neighbours_Å": {"W110": "O94 1.73, O111 1.85, O119 1.86, O103 1.90, O114 1.92", "O127": "W115 1.69"}, "bader_charges_e": {"W110": 3.13, "O127": -0.79}, "gap_eV": {"r²SCAN+rVV10": 2.05, "HSE06-D3(BJ)": 2.95}, "band_edges_from_the_vacuum_eV": {"r²SCAN+rVV10": {"highest_filled": -8.37, "lowest_empty": -6.32}, "HSE06-D3(BJ)": {"highest_filled": -9.12, "lowest_empty": -6.17}}, "dipole_e_Å": -0.01}, {"state": "the arriving gas", "is": "a molecule of HfC₈H₂₄N₄", "lengths_Å": {"Hf129–N131": 2.03}, "bonded_neighbours_Å": {"Hf129": "N131 2.03, N149 2.03, N158 2.04, N140 2.04", "N131": "C132 1.44, C130 1.45, Hf129 2.03"}, "bader_charges_e": {"Hf129": 2.4, "N131": -1.27}, "homo_lumo_gap_eV": {"r²SCAN+rVV10": 4.44, "HSE06-D3(BJ)": 4.79}}, {"state": "the adsorbed complex", "is": "a minimum off the path, the lowest that was found with the gas whole, which may lie at another site", "energy_eV": -2.4, "lengths_Å": {"Hf129–N131": 2.15, "Hf129–O125": 2.17, "Hf129–O127": 2.2}, "bonded_neighbours_Å": {"O125": "W118 1.77, Hf129 2.17", "O127": "W115 1.77, Hf129 2.20", "Hf129": "N149 2.14, N131 2.15, N158 2.26, N140 2.26, O125 2.17, O127 2.20", "N131": "C130 1.44, C132 1.45, Hf129 2.15"}, "bader_charges_e": {"O125": -1.06, "O127": -1.05, "Hf129": 2.58, "N131": -1.15, "sum over the atoms from the gas": 0.71}, "moments_muB": {"cell": 0.0, "N131": -0.21, "N149": -0.19}, "gap_eV": {"r²SCAN+rVV10": 0.01, "HSE06-D3(BJ)": 0.03}, "dipole_e_Å": 1.13, "other_bonds_since_the_reactants": "W107–N140, W109–N158 and O125–Hf129 formed"}, {"state": "the surface after the step", "is": "a minimum", "lengths_Å": {"Hf129–O127": 2.02, "N131–W110": 2.04, "Hf129–N131": 4.7}, "bonded_neighbours_Å": {"W110": "O94 1.82, O114 1.86, O103 1.88, O119 1.99, O111 1.99, N131 2.04", "O127": "W115 1.81, Hf129 2.02", "Hf129": "N149 2.00, N158 2.02, N140 2.03, O127 2.02, C150 2.86", "N131": "C132 1.44, C130 1.45, W110 2.04"}, "bader_charges_e": {"W110": 3.12, "O127": -1.12, "Hf129": 2.45, "N131": -1.14, "sum over the atoms from the gas": 0.54}, "gap_eV": {"r²SCAN+rVV10": 0.17, "HSE06-D3(BJ)": 0.72}, "band_edges_from_the_vacuum_eV": {"r²SCAN+rVV10": {"highest_filled": -4.88, "lowest_empty": -4.71}, "HSE06-D3(BJ)": {"highest_filled": -5.43, "lowest_empty": -4.7}}, "dipole_e_Å": 0.95}]}, "structures": {"about": "Positions in Å of the reacting groups and the atoms that hold them, with the vacuum along +z. The slab is periodic in its plane, so two bonded atoms may be printed a cell apart. The minima and saddles are r²SCAN+rVV10's.", "the surface before the step": "O94 9.45 0.55 17.74; O103 8.31 2.32 19.68; W110 9.50 0.85 19.43; O111 10.89 2.06 19.65; O114 8.05 -0.19 20.11; W115 12.02 3.58 20.18; O119 10.61 -0.51 20.06; O127 11.75 3.50 21.85", "the surface after the step": "O94 9.43 0.70 17.78; O103 8.23 2.42 19.60; W110 9.34 0.90 19.58; O111 10.96 2.05 19.55; O114 7.89 -0.21 19.91; W115 12.07 3.43 19.90; O119 10.61 -0.60 19.84; O127 11.66 3.70 21.64; Hf129 11.58 4.98 23.20; C130 8.47 0.93 22.52; N131 9.59 1.03 21.60; C132 10.82 0.89 22.35; H133 7.52 1.01 22.00; H134 8.50 -0.03 23.04; H135 8.51 1.73 23.28; H136 10.86 -0.09 22.84; H137 10.90 1.66 23.13; H138 11.70 0.97 21.71; C139 12.75 3.09 25.22; N140 11.52 3.72 24.79; C141 10.40 3.31 25.61; H142 12.67 1.99 25.15; H143 13.59 3.40 24.59; H144 12.99 3.34 26.26; H145 9.47 3.78 25.28; H146 10.56 3.56 26.66; H147 10.25 2.22 25.56; C148 14.61 5.90 22.78; N149 13.30 5.99 23.38; C150 13.17 7.09 24.31; H151 14.71 4.97 22.22; H152 15.41 5.91 23.53; H153 14.81 6.75 22.11; H154 12.16 7.10 24.76; H155 13.89 7.00 25.14; H156 13.30 8.06 23.82; C157 8.69 5.24 23.16; N158 9.88 6.08 23.16; C159 9.55 7.47 23.44; H160 8.93 4.20 22.89; H161 8.19 5.23 24.14; H162 7.95 5.59 22.43; H163 9.03 7.55 24.41; H164 10.45 8.08 23.46; H165 8.88 7.87 22.68"}, "notes_on_the_results": {"doubts": ["In the adsorbed complex the surface's own atoms have moments of 0.6 μB in all, where they had almost none. So an electron has already passed, or a bond has opened, and any value that counts from that state isn't from the unreacted gas.", "The program warned of the lowest product in HSE06-D3(BJ) (dispersion reference change).", "In the adsorbed complex the molecule comes within 2.8 Å of its periodic image, so the values are those of a crowded layer.", "The relaxation of the adsorbed complex ran out of steps, with a largest force of 0.05 eV/Å."]}, "run_times": ["search for the step's paths with the learned potential PET-MAD and D3(BJ), 2 runs (165 atoms): 10,557 to 11,444 s each on 16 vCPUs (AMD EPYC).", "first guesses at the step's saddles with the learned potential PET-MAD and D3(BJ), 2 runs (165 atoms): 846 to 863 s each on 16 vCPUs (AMD EPYC).", "searches for saddles and their ends with a learned potential, and not DFT, 6 runs (165 atoms): 45 to 405 s each on one shared H100.", "turning groups about their bonds, with no energies, 2 runs: 2 to 5 s each on 4 vCPUs (AMD EPYC, Intel Xeon).", "relaxations with a learned potential, and not DFT, 3 runs (165 atoms): 53 to 102 s each on one shared H100.", "checks of the proposed structures with the learned potential PET-MAD and D3(BJ), 3 runs (165 atoms): 51 to 696 s each on 8 vCPUs (AMD EPYC, Intel Xeon).", "r²SCAN+rVV10 relaxation in our DFT code, with the learned potential PET-MAD choosing the steps, 27 runs (128 to 165 atoms): 94 to 24,604 s each on 16 vCPUs (AMD EPYC, Intel Xeon).", "r²SCAN+rVV10 single point in our DFT code, with a search for lower electronic states, 26 runs (128 to 165 atoms): 240 to 5,133 s each on 16 vCPUs (AMD EPYC, AMD EPYC 9755, Intel Xeon, Intel Xeon 6975P-C).", "r²SCAN+rVV10 relaxation of a molecule in our DFT code, with the learned potential PET-MAD choosing the steps (37 atoms): 97 s on 16 vCPUs (AMD EPYC).", "r²SCAN+rVV10 single point of a molecule in our DFT code, with a search for lower electronic states (37 atoms): 53 s on 16 vCPUs (AMD EPYC).", "r²SCAN+rVV10 search for saddles and their ends in our DFT code, with the learned potential PET-MAD choosing the steps, 3 runs (165 atoms): 12,554 to 54,107 s each on 16 vCPUs (AMD EPYC, Intel Xeon).", "search for the lowest product with the learned potential PET-MAD and D3(BJ) (165 atoms): 1,271 s on 16 vCPUs (AMD EPYC).", "rev-vdW-DF2 single point in our DFT code, with a search for lower electronic states, 5 runs (128 to 165 atoms): 126 to 1,344 s each on 16 vCPUs (AMD EPYC, Intel Xeon).", "RPBE single point in our DFT code, with a search for lower electronic states, 5 runs (128 to 165 atoms): 144 to 2,241 s each on 16 vCPUs (AMD EPYC, Intel Xeon).", "HSE06-D3(BJ) single point in our DFT code, with a search for lower electronic states, 5 runs (128 to 165 atoms): 37 to 95 s each on one H100.", "rev-vdW-DF2 single point of a molecule in our DFT code, with a search for lower electronic states (37 atoms): 39 s on 16 vCPUs (AMD EPYC).", "RPBE single point of a molecule in our DFT code, with a search for lower electronic states (37 atoms): 22 s on 16 vCPUs (AMD EPYC).", "HSE06-D3(BJ) single point of a molecule in our DFT code, with a search for lower electronic states (37 atoms): 14 s on one H200.", "r²SCAN+rVV10 force constants by finite differences in our DFT code, 4 runs (37 to 165 atoms): 379 to 30,854 s each on 16 vCPUs (AMD EPYC, Intel Xeon)."]}